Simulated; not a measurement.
{"formula": "Ru2SiB2", "space_group": "I4/mmm", "property": "relaxed structure and formation energy", "method": {"name": "r²SCAN", "program": "dft", "known_error": "On alloys and other crystals with few anions or none in our tests, it missed measured formation enthalpies by 0.05 eV per atom and volumes by 1.5% on average. Its competing phases and elements may have used one too. Put on one zero, their energies agreed within 0.13 meV per atom in nine of ten, but about one magnetic run in fifty ended in another state."}, "notes": ["A learned potential took the relaxation's first steps, and DFT finished it. No distortion of lower symmetry was looked for, except any that an order of spins or orbitals brings, so the crystal may be unstable against one.", "The hull is built from a list of measured and predicted phases of these elements, in the same method. Most of those were relaxed by a learned potential and then loosely by DFT, which in a few left the potential's cell as it was.", "In our tests the cohesive energies of 22 transition metals missed by 0.4 eV per atom on average, and a compound carries its elements' errors in proportion.", "The states at the Fermi level are averaged over about 0.1 eV.", "Our list of phases has no other structure of this formula, so none was compared."], "values": {"formation_energy_eV_per_atom": -0.458, "energy_above_hull_meV_per_atom": 0, "cohesive_energy_eV_per_atom": 6.39, "band_gap_eV": 0.0, "states_at_fermi_level_per_eV_per_atom": 0.17, "unenhanced_sommerfeld_coefficient_mJ_per_K2_per_mol_of_atoms": 0.41, "density_g_per_cm3": 8.1, "volume_Å3_per_atom": 10.33, "magnetic_order": "none", "dimensions_of_bonding": 3, "is_polar": false, "nearest_neighbours_Å": {"B–B": 2.05, "Ru–B": 2.19, "Ru–Si": 2.5}, "neighbours": {"Ru": "4 B at 2.19 Å, 4 Si at 2.50 Å and 5 Ru at 2.89 Å", "Si": "8 Ru at 2.50 Å and 4 Si at 2.89 Å", "B": "4 B at 2.05 Å and 4 Ru at 2.19 Å"}, "lowest_mixture_of_other_formulas": [{"formula": "RuB2", "space_group": "Pmmn", "share_of_atoms": 0.6, "formation_energy_eV_per_atom": -0.312, "structure_is_from": "the Materials Project"}, {"formula": "RuSi", "space_group": "P2_13", "share_of_atoms": 0.4, "formation_energy_eV_per_atom": -0.66, "structure_is_from": "the Materials Project"}], "energy_above_that_mixture_meV_per_atom": -7}, "structure": {"cell": {"a": 2.893, "c": 12.341}, "sites": [["Ru", "4e", 0, 0, 0.383], ["Si", "2a", 0, 0, 0], ["B", "4d", 0, 0.5, 0.25]], "relaxed_in": "r²SCAN", "before_relaxation": {"source": "a calculated one from the Alexandria database", "space_group": "I4/mmm", "cell": {"a": 2.913, "c": 12.403}, "sites": [["Ru", "4e", 0, 0, 0.383], ["Si", "2a", 0, 0, 0], ["B", "4d", 0, 0.5, 0.25]]}}, "notes_on_the_results": {"notes": ["The formation energy is relative to hcp Ru, diamond Si and α-rhombohedral B.", "The relaxed crystal is itself among the listed phases, one from Alexandria.", "No lower state came from starting with parallel spins.", "It has no gap, as the valence and conduction bands overlap, by at least 0.58 eV."]}, "run_times": {"relaxation_and_ground_state": ["The learned potential PET-MAD, first guess at the structure, which DFT may not use (5 atoms): 11 s on 4 vCPUs (Intel Xeon).", "r²SCAN single point, 5 runs (5 atoms): from 3 s (576 k-points, light settings) to 7 s (1,728 k-points) on 4 vCPUs, summing to 23 s.", "r²SCAN relaxation (5 atoms, 800 k-points, 7 steps): 6 s on 4 vCPUs (AMD EPYC 9R45).", "r²SCAN single point with band energies, 4 runs (5 atoms, 800 k-points): from 3 s (bands at 25 k-points) to 12 s (bands at 1,185 k-points) on 4 vCPUs, summing to 26 s.", "Together these used 4.4 vCPU-minutes."]}}